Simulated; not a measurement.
{"formula": "MnCu5In2", "space_group": "P4/mmm", "property": "magnetocrystalline anisotropy and orbital moments", "method": {"name": "r²SCAN with spin–orbit coupling, in the projected form, by second variation, summed by tetrahedra", "program": "dft", "known_error": "On 20 ferromagnetic metals in our tests, given their measured structures and orders, it had the measured easy direction for 16 and the anisotropy constant within a factor of two for 10, but another order can reverse its sign. r²SCAN has no unique form for spins that can tilt. On 60 random magnets with small cells, in the DFT code but with smearing, older PAW data and coarser k-meshes, the spin–orbit part in its multicollinear form, which we trust less, differed from the projected form's by a median of 21%, and had the other sign for 6. In the projected form, second variation came within 10% of self-consistent runs for 56 of the 58 of those that had both."}, "notes": ["The anisotropy is for 0 K, and includes the dipolar energy. We haven't tested the orbital moments against measurements.", "An element's sites are numbered as they come in the structure.", "The remaining notes are on the crystal's structure and ground state.", "r²SCAN can give a metal moments that are too large, or that the real one lacks, and can choose the wrong order."], "caution": "Some of these results are doubtful; see the notes after them.", "structure": {"cell": {"a": 4.362, "c": 6.008}, "sites": [["Mn", "1a", 0, 0, 0], ["Cu", "1d", 0.5, 0.5, 0.5], ["Cu", "4i", 0, 0.5, 0.2564], ["In", "1b", 0, 0, 0.5], ["In", "1c", 0.5, 0.5, 0]], "relaxed_in": "r²SCAN", "starting_structure": "a calculated one from the Open Quantum Materials Database"}, "values": {"anisotropy_constant_MJ_per_m3": -0.071, "anisotropy_energy_meV_per_magnetic_atom": -0.051, "easy_plane_at_right_angles_to": "c", "direction_is_clear_of_the_k_point_error": true, "orbital_moments_μB": {"spins along c": {"Mn": 0.012, "Cu2": 0.002}, "spins along a": {"Mn": 0.009, "Cu2": 0.002}}}, "ground_state": {"method": "r²SCAN", "program": "dft", "energy_above_hull_meV_per_atom": 54, "magnetic_order": "antiferromagnetic"}, "notes_on_the_results": {"notes": ["In the calculated order, spins are parallel out to 4.36 Å, and opposed in all of the Mn–Mn pairs at 6.01 Å and in none at 6.17 Å. The real crystal's pattern can be another.", "Spin–orbit coupling is added to the collinear state by second variation. In r²SCAN the spin moments within atomic spheres are Mn ±3.97 μB.", "The spins lie in the plane at right angles to c. Along c they cost 0.051 meV per magnetic atom more, so K = −0.071 MJ/m³, to within about 0.007 from the k-points and how they are summed.", "In meV per magnetic atom, the energy along a less that along c is made of +0.018 from spin–orbit coupling in second variation with smearing, +0.001 from removing the smearing and −0.070 from the dipolar fields between the atoms (without a sample's shape). Half the change in each element's spin–orbit energy is Mn +0.052, Cu +0.026, In −0.060. That splits what two elements cause together equally between them, and would add up to the first part if second order were exact.", "Orbital moments are means over a site's atoms, projected on orthogonalised (Löwdin) atomic orbitals, in second variation, and positive where parallel to the atom's spin.", "The elements' parts nearly cancel, so second variation may be far off a self-consistent result.", "The dipolar part is summed over the spin density of the run without spin–orbit coupling. It leaves out each atom's field on itself, taking an atom to be all the points that lie nearest to it.", "In its projected form, r²SCAN sees the spin density only along the direction that is being tested, so a tilt of the spins away from that direction has no exchange field.", "The finest k-mesh has 1,944 points. The directions' energies are summed on it by tetrahedra, which have no smearing but converge more slowly with the k-mesh. The density, the spin and orbital moments and the elements' shares have a Gaussian smearing of 0.1 eV. The PAW data and the cutoff, of 528 eV, are the defaults of the DFT code.", "The remaining notes are on the crystal's structure and ground state.", "Against the structure on which the magnetic orders were first compared, the lowest one's relaxation strains the crystal by up to 1.0%."]}, "run_times": {"this_property": ["r²SCAN single point (16 atoms, 243 k-points, spin-polarised): 62 s on 8 vCPUs (Intel Xeon).", "NumPy and SciPy, dipolar sum over the spin density: 12 s on 8 vCPUs (Intel Xeon).", "r²SCAN single point with force-theorem magnetic anisotropy, continued from the converged state (16 atoms, 243 k-points, 1,944-point k-mesh for the non-self-consistent bands, spin-polarised): 11 min on 8 vCPUs (Intel Xeon).", "Together these used 1.7 vCPU-hours."]}}